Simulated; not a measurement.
{"formula": "Ca2MgGa6", "space_group": "P-3m1", "property": "orbital make-up of the electronic states", "method": {"name": "r²SCAN, with Löwdin's projections of the states", "program": "our DFT code", "known_error": "In our tests on 61 crystals, our DFT code and VASP agreed within 0.05 eV on a centre and 1 point on a share nine times in ten, but another choice of orbitals often changes a share by 10 to 60% of itself, and typically moves a centre by 0.1 eV, or by 0.3 for an early metal's d and 0.7 for a metal's p."}, "notes": ["Our DFT code projects the states on free atoms' orbitals, made orthogonal by Löwdin's method, and our own script averages over energy, so counts and shares are approximate.", "A shell's centre is the mean energy of the middle 80% of its filled states, over all its element's atoms, and its marks are the means around their 10% and 90% points. Its count includes its share of the bonds, so a formally empty shell has one too.", "Energies are from the Fermi level, and states are counted down to −17 eV. A shell may have gaps between its marks, so its centre is a mean and needn't be a level. Weight in a distant band can pull a mark far out, and the centre too.", "Densities of states are of both spins, and are converged to about 5%, except beside narrow peaks and in dips. Those at the Fermi level are averaged over about 0.1 eV, so beside a steep edge they take in its tail.", "The rest of the states lies in shells that aren't named, such as most elements' outer s, or in no orbital, as between the atoms. Most metals' empty p shells aren't projected on, so their neighbours' counts and shares take in part of that weight.", "The empty d shell of Ca is projected on for the shares, and not for the counts.", "The d shell of Ca is wide enough to take in part of the neighbours' states, so its weight at the Fermi level can be too high."], "structure": {"cell": {"a": 5.951, "c": 5.973}, "sites": [["Ca", "2d", "1/3", "2/3", 0.1442], ["Mg", "1a", 0, 0, 0], ["Ga", "6i", 0.182, 0.818, 0.6563]], "relaxed_in": "r²SCAN", "starting_structure": "a calculated one from the Alexandria database"}, "values": {"filled_shells": {"Ga 4s": {"electrons_per_atom": 1.2, "centre_eV": -5.93, "lower_mark_eV": -9.5, "upper_mark_eV": -1.7}, "Ga 4p": {"electrons_per_atom": 2.4, "centre_eV": -2.97, "lower_mark_eV": -7.7, "upper_mark_eV": -0.5}}, "states_at_the_fermi_level_per_eV_per_atom": 0.32, "mean_states_per_eV_per_atom_in_ranges_from_the_fermi_level": {"−1.5 to 0 eV": 0.44, "−0.3 to 0 eV": 0.38, "0 to 0.3 eV": 0.31, "0 to 1.5 eV": 0.29}, "shares_at_the_fermi_level_percent": {"Ga 4p": 63, "Ca 3d": 22, "Ga 4s": 10, "the rest": 5}, "states_at_the_fermi_level_per_eV_per_atom_of_its_element": {"Ca 3d": 0.32, "Ga 4s": 0.047, "Ga 4p": 0.3}}, "ground_state": {"method": "r²SCAN", "program": "our DFT code", "energy_above_hull_meV_per_atom": 70, "magnetic_order": "none"}, "notes_on_the_results": {"notes": ["Within 1.5 eV of the Fermi level the density of states, per eV and atom and averaged over about 0.1 eV, is highest (0.54) at −0.75 eV. It stays above half of that from −2.58 to +0.47 eV, which reaches beyond those 1.5 eV. Within 1.5 eV of the Fermi level it is lowest (0.22) at +0.65 eV."]}, "run_times": {"this_property": ["Our DFT code, r²SCAN single point with density of states, 2 runs (9 atoms, 294 k-points, 1,859-point k-mesh for the density of states): 12 to 15 s each on 16 vCPUs (AMD EPYC).", "Of these, the runs added for the analysis of the shells (methods run: r²SCAN) used 3.2 vCPU-minutes.", "Of these, the runs added for the analysis of the Fermi level (methods run: r²SCAN) used 4.0 vCPU-minutes.", "A calculation may also rest on runs that weren't added for it."]}}